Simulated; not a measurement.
{"formula": "Ba2HgSn", "space_group": "Fm-3m", "property": "elastic stiffness", "method": {"name": "r²SCAN, from the stresses under strains of about 1% with the atoms relaxed, at 0 K", "program": "dft", "known_error": "In our tests of r²SCAN on semiconductors and insulators without moments, the bulk modulus was typically 6% from the measured one (167 crystals), and the shear modulus 4%, mostly too high (57). The strained cells have tetrahedra with Blöchl's correction."}, "notes": ["The constants are the independent ones, in Voigt's notation.", "The first three moduli are a polycrystal's, as Hill's means of Reuss's and Voigt's bounds, and they give the sound speeds and the Debye temperature. The hydrostatic bulk modulus is a single crystal's, in the limit of zero pressure. The minimum conductivity is Cahill's estimate of what vibrations alone would carry in the same solid fully disordered, at high temperature, and isn't the crystal's.", "An elastically stable crystal can still have unstable vibrations.", "The values leave out spin–orbit coupling.", "The remaining notes are on the crystal's structure and ground state.", "With spin–orbit coupling a gap in r²SCAN is usually too narrow, so it needn't be nearer the real one than the gap without."], "caution": "The crystal's structure or ground state is in some doubt; see the notes after the results.", "values": {"bulk_modulus_GPa": 27.9, "shear_modulus_GPa": 18.8, "young_modulus_GPa": 46.1, "poisson_ratio": 0.22, "elastically_stable": true, "elastic_constants_GPa": {"C11": 51.0, "C12": 16.3, "C44": 19.9}, "density_g_per_cm3": 6.55, "hydrostatic_bulk_modulus_GPa": 27.9, "bulk_modulus_bounds_GPa": [27.9, 27.9], "shear_modulus_bounds_GPa": [18.8, 18.9], "universal_anisotropy_index": 0.02, "bulk_over_shear_modulus": 1.48, "young_moduli_along_x_y_z_GPa": [43.1, 43.1, 43.1], "linear_compressibilities_along_x_y_z_per_TPa": [12.0, 12.0, 12.0], "longitudinal_sound_speed_km_per_s": 2.85, "transverse_sound_speed_km_per_s": 1.7, "mean_sound_speed_km_per_s": 1.88, "debye_temperature_K": 167, "minimum_lattice_thermal_conductivity_W_per_m_K": 0.31}, "structure": {"cell": {"a": 8.446}, "sites": [["Ba", "8c", 0.25, 0.25, 0.25], ["Hg", "4a", 0, 0, 0], ["Sn", "4b", 0.5, 0.5, 0.5]], "relaxed_in": "r²SCAN", "starting_structure": "a calculated one from the Open Quantum Materials Database"}, "ground_state": {"method": "r²SCAN", "program": "dft", "energy_above_hull_meV_per_atom": 0, "magnetic_order": "none"}, "notes_on_the_results": {"notes": ["The remaining notes are on the crystal's structure and ground state.", "In r²SCAN, a gap as narrow as this crystal's is often half the real one, or less."]}, "run_times": {"this_property": ["r²SCAN relaxation in a fixed cell for the elastic constants, 2 runs (4 atoms, 13×13×13 k-mesh, 2 steps): 17 to 19 s each on 16 vCPUs (Intel Xeon)."]}}